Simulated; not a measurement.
{"material": "amorphous Si₂N₂O", "defect": "Sb in place of Si", "method": "These results are calculated by density functional theory, in the hybrid HSE06 unless a key names another functional. The film is modelled by 6 periodic cells, with no surface, which were chosen from 32 for a low energy, a wide gap and few dangling bonds. First the learned potential PET-MAD-S 1.6 quenched 1 from the melt at about 60 K/ps, with springs to keep hot anions from pairing; learned NEP potentials quenched 5 from the melt at about 4 K/ps and a chosen density, with springs against gas molecules, and the learned PET-MAD-S 1.6 annealed those. r²SCAN then aged each by keeping whichever of over 100 local disturbances lowered it, and r²SCAN+rVV10 relaxed it to zero stress. Plain r²SCAN then relaxed its atoms once more. Each site is a random Si atom of a cell. The film only relaxes about the defect, and isn't melted or annealed with it, so an impurity that was there during growth may be bonded otherwise. Our plane-wave PAW DFT code relaxed each charge at fixed volume and spin, first in r²SCAN (500 eV) from distorted starts and from the neighbouring charges' structures, and then in HSE06 (450 eV) from the best of those, at the k-point (¼, ¼, ¼), with Γ too for the band edges. Spin–orbit coupling and zero-point motion are left out. Charged cells have Kumagai and Oba's correction, and vertical levels that of Gake et al., both in our own code, with the film's dielectric constants from perturbation theory in r²SCAN, at Γ in one to three of its cells.", "known_error": "In our tests, mostly on vacancies, H and main-group guests in oxides and nitrides, a site's thermodynamic level in HSE06 moved by 0.05 eV in VASP at the same structures (root mean square), by 0.2 in a cell four times as large, and by 0.2 with 60% more starts, which moved a mean of six sites by 0.1. Most hardly moved, and a few by 1 eV or more. Those starts moved HSE06's vertical levels by 0.4 eV, and formation energies in both HSE06 and r²SCAN by 0.2, apart from two sites in Si₃N₄. Where we compared them, HSE06's gaps of such cells lay from about 1.5 eV under measured ones (SiO₂ and AlN) to about 1 over (Nb₂O₅), so whether a level near an edge is in a real film's gap isn't settled.", "check_against_measurements": "We found no measured level of an identified defect in an amorphous nitride. In HSE06, eleven vertical levels in amorphous oxides were 0.9 eV from measured absorption, photoemission and detrapping energies (root mean square), which misses our bar of 0.6, though an absorption also has the attraction that these leave out. The error in a change was 1.2 eV, against 2.1 for predicting none. HSE06's thermodynamic levels in two silicate glasses failed against redox potentials in melts: under 80% of pairs were in order, and changes were worse than predicting none. A melt compensates each charge and these cells don't, and the errors follow the defect's charge, by about 1 eV for each unit.", "definitions": "A level is the Fermi level at which two relaxed charges are equal in energy, whatever barrier lies between them. A vertical level keeps the atoms of its first charge, and has no attraction between electron and hole. Each method's edges are its own highest filled and lowest empty levels of the same cell with nothing added. They can be tail states, and they and the film's own traps can lie on the miscoordinated atoms that a fast quench leaves. U is the level at which a charge gains an electron less that at which it loses one. It is given only at sites where every carrier is on or beside the defect, and the spin on the Sb changes in both steps with no bond between anions made or broken, so its mean needn't be the difference of the mean levels. A carrier counts as spread if under about half of it lies in a sphere of 15 atoms' volume. So small a cell can't hold a shallow, hydrogen-like state. A state with no unpaired electron is spin-restricted. Each method has its own state of each charge, which is the lowest that it found, except that one with a spread carrier has to be 0.7 eV lower to count, and one with a carrier trapped elsewhere 0.5 eV. Charges that weren't tried can be lower, as the film itself can trap further carriers. A bond is any contact within 0.45 Å of the covalent radii's sum that no third atom bridges at over 80°. Formation energies have the Fermi level at the method's own valence edge, and exchange atoms with rhombohedral Sb and Si. They leave out what the glass itself gained, where undoing the defect shows a gain. If the Sb held all the change, its formal valence would be the charge plus 4. An atom's spin or share is that in its Voronoi cell.", "charges_tried": ["+1", "0", "−1"], "site": "6 of 6", "place_angstrom": [8.05, 10.49, 6.83], "bonds_of_the_Si_that_was_there_in_r2scan": "O at 1.62, N at 1.66, N at 1.72, N at 1.81 Å", "the_host_cells_atoms_by_number_of_bonds_in_r2scan": {"N": {"3": 44}, "O": {"2": 20, "3": 2}, "Si": {"4": 42, "5": 2}}, "structure_before_relaxing_made_from_the_r2scan_host": {"lattice_angstrom": [[10.602, 0.083, -0.054], [0.084, 11.062, -0.032], [-0.054, -0.032, 10.816]], "positions_angstrom": {"N1": [1.18, 4.73, 6.43], "N2": [1.58, 5.72, 3.87], "N3": [7.95, 3.45, 2.6], "N4": [6.39, 2.63, 0.89], "N5": [0.71, 10.54, 4.69], "N6": [7.68, 6.04, 6.36], "N7": [5.09, 1.87, 3.32], "N8": [0.5, 0.35, 10.41], "N9": [1.75, 10.67, 7.6], "N10": [3.73, 3.99, 5.15], "N11": [10.57, 3.55, 3.62], "N12": [10.17, 7.51, 6.52], "N13": [0.47, 1.92, 6.33], "N14": [1.13, 6.64, 10.46], "N15": [5.77, 1.3, 9.47], "N16": [9.42, 2.08, 1.14], "N17": [5.32, 9.5, 9.59], "N18": [10.58, 5.58, 1.64], "N19": [3.13, 9.51, 5.32], "N20": [6.38, 7.42, 2.72], "N21": [7.07, 0.59, 7.64], "N22": [2.62, 10.17, 10.61], "N23": [6.09, 7.38, 8.45], "N24": [8.04, 8.15, 4.47], "N25": [5.72, 9.97, 3.44], "N26": [0.22, 8.9, 9.09], "N27": [7.38, 8.5, 0.16], "N28": [8.34, 10.9, 10.56], "N29": [8.08, 9.09, 7.98], "N30": [3.73, 8.57, 7.42], "N31": [8.54, 4.3, 10.58], "N32": [3.04, 10.73, 2.77], "N33": [9.77, 10.49, 6.89], "N34": [2.86, 6.34, 1.61], "N35": [1.71, 4.02, 0.22], "N36": [4.87, 0.29, 1.04], "N37": [4.46, 8.61, 1.33], "N38": [9.27, 6.07, 4.09], "N39": [8.59, 10.11, 2.65], "N40": [3.58, 7.42, 9.87], "N41": [3.68, 2.65, 10.72], "N42": [8.71, 1.93, 9.42], "N43": [9.44, 1.37, 3.97], "N44": [8.12, 6.32, 1.61], "O45": [0.46, 10.69, 2.09], "O46": [4.87, 2.58, 7.28], "O47": [5.35, 7.4, 5.78], "O48": [2.03, 2.79, 8.4], "O49": [5.41, 4.29, 3.02], "O50": [7.57, 10.56, 5.29], "O51": [3.0, 5.02, 9.05], "O52": [4.33, 0.14, 7.2], "O53": [5.16, 5.25, 7.16], "O54": [7.67, 3.92, 7.96], "O55": [6.46, 3.69, 5.6], "O56": [5.51, 6.3, 0.45], "O57": [1.63, 7.01, 8.02], "O58": [2.65, 6.65, 5.86], "O59": [9.03, 3.58, 5.77], "O60": [1.61, 8.43, 3.27], "O61": [1.81, 1.58, 1.53], "O62": [2.93, 3.52, 2.62], "O63": [3.9, 7.56, 3.81], "O64": [10.26, 3.92, 8.35], "O65": [10.0, 8.79, 0.72], "O66": [9.3, 6.73, 10.06], "Si67": [0.99, 6.46, 6.71], "Si68": [0.83, 3.27, 7.41], "Si69": [1.46, 5.56, 0.87], "Si70": [4.6, 0.22, 2.77], "Si71": [0.49, 0.11, 6.39], "Si72": [4.19, 3.35, 3.59], "Si73": [10.58, 5.25, 3.33], "Si74": [7.97, 6.9, 3.22], "Si75": [5.02, 3.87, 6.34], "Si76": [5.09, 8.48, 2.91], "Si77": [1.33, 10.3, 9.33], "Si78": [4.08, 7.1, 0.64], "Si79": [2.56, 2.9, 1.18], "Si80": [10.09, 2.6, 5.0], "Si81": [8.82, 3.58, 9.04], "Si82": [7.42, 0.81, 9.34], "Si83": [8.55, 9.61, 0.88], "Si84": [2.66, 3.58, 9.68], "Si85": [7.76, 4.31, 6.38], "Si86": [2.15, 9.88, 3.95], "Si87": [10.47, 7.86, 10.28], "Si88": [4.6, 8.18, 8.77], "Si89": [8.03, 3.11, 0.84], "Si90": [3.24, 10.12, 6.94], "Si91": [9.8, 8.94, 7.67], "Si92": [5.43, 1.14, 7.81], "Si93": [4.38, 9.95, 0.17], "Si94": [2.38, 5.04, 5.22], "Si95": [1.72, 11.09, 1.07], "Si96": [9.41, 2.57, 2.75], "Si97": [3.81, 7.97, 5.78], "Si98": [6.9, 8.67, 9.28], "Si99": [6.31, 2.99, 2.57], "Si100": [2.34, 6.48, 9.31], "Si101": [8.84, 7.02, 5.48], "Si102": [10.1, 10.91, 3.35], "Si103": [6.14, 6.57, 6.96], "Si104": [2.43, 7.05, 3.11], "Si105": [5.16, 1.74, 0.12], "Si106": [7.42, 9.69, 3.92], "Si107": [9.22, 5.72, 0.52], "Si108": [6.75, 7.16, 1.07], "Si109": [9.57, 1.02, 10.62], "Sb110": [8.05, 10.49, 6.83]}}, "gap_in_hse06_ev": 4.62, "gap_in_r2scan_ev": 3.67, "levels": [{"charges": "+1/0", "above_valence_edge_in_hse06_ev": 1.89, "below_conduction_edge_in_hse06_ev": 2.73, "above_valence_edge_in_r2scan_ev": 1.23}, {"charges": "0/−1", "above_valence_edge_in_hse06_ev": 1.92, "below_conduction_edge_in_hse06_ev": 2.7, "above_valence_edge_in_r2scan_ev": 1.29}], "vertical_levels": [{"from_charge": "0", "to_charge": "+1", "above_valence_edge_in_hse06_ev": 0.15, "below_conduction_edge_in_hse06_ev": 4.47}, {"from_charge": "0", "to_charge": "−1", "above_valence_edge_in_hse06_ev": 3.0, "below_conduction_edge_in_hse06_ev": 1.62}, {"from_charge": "−1", "to_charge": "0", "above_valence_edge_in_hse06_ev": 0.98, "below_conduction_edge_in_hse06_ev": 3.64}], "u_by_charge_in_hse06_ev": {"0": 0.03}, "states_in_hse06": [{"charge": "+1", "unpaired_electrons": 0, "lowest_of_the_charges_tried_at_fermi_levels": "below 1.89 eV", "formation_energy_in_r2scan_ev": 4.26, "correction_included_in_hse06_ev": 0.39, "bonds_of_the_added_Sb": "N at 1.92, O at 1.93, N at 1.97, N at 2.06, N at 2.11 Å", "unpaired_electrons_tried_in_either_method": [0], "starts": {"HSE06": 1, "r²SCAN": 14}, "largest_force_ev_per_angstrom": 0.041, "relaxed_positions_of_atoms_that_moved_over_0.15_angstrom": {"N20": [6.53, 7.47, 2.85], "N21": [6.97, 0.47, 7.65], "N24": [7.92, 8.7, 5.14], "N29": [8.2, 8.94, 8.18], "N38": [9.18, 6.34, 4.05], "N43": [9.56, 1.42, 3.88], "N44": [7.96, 6.11, 1.45], "O50": [7.52, 11.16, 4.89], "Si74": [7.86, 6.46, 3.04], "Si101": [8.73, 7.2, 5.55], "Si106": [7.41, 9.89, 3.85], "Sb110": [7.93, 10.22, 6.52]}}, {"charge": "0", "unpaired_electrons": 1, "carriers": "on or beside the defect", "lowest_of_the_charges_tried_at_fermi_levels": "above 1.89 eV and below 1.92 eV", "formation_energy_in_r2scan_ev": 5.49, "bonds_of_the_added_Sb": "N at 1.93, O at 1.94, N at 2.03, N at 2.18 Å", "atoms_with_most_spin": [{"atom": "Sb110", "spin": 0.37}, {"atom": "N29", "spin": 0.27, "from_the_added_atom_angstrom": 2.2, "bonds": "Si at 1.73, Si at 1.73, Sb at 2.18 Å"}, {"atom": "O50", "spin": 0.16, "from_the_added_atom_angstrom": 1.9, "bonds": "Si at 1.62, Sb at 1.94 Å"}], "unpaired_electrons_tried_in_either_method": [1], "starts": {"HSE06": 1, "r²SCAN": 13}, "largest_force_ev_per_angstrom": 0.026, "relaxed_positions_of_atoms_that_moved_over_0.15_angstrom": {"N29": [8.22, 8.9, 8.31], "O50": [7.71, 10.95, 4.84], "Si106": [7.44, 9.77, 3.75], "Sb110": [7.73, 10.19, 6.62]}}, {"charge": "−1", "unpaired_electrons": 0, "carriers": "on or beside the defect", "lowest_of_the_charges_tried_at_fermi_levels": "above 1.92 eV", "formation_energy_in_r2scan_ev": 6.79, "correction_included_in_hse06_ev": 0.1, "bonds_of_the_added_Sb": "N at 1.97, O at 2.00, N at 2.15, N at 2.37 Å", "unpaired_electrons_tried_in_either_method": [0, 2], "starts": {"HSE06": 1, "r²SCAN": 20}, "largest_force_ev_per_angstrom": 0.022, "relaxed_positions_of_atoms_that_moved_over_0.15_angstrom": {"N24": [8.14, 8.25, 4.39], "N26": [0.38, 8.84, 9.06], "N29": [8.27, 8.86, 8.46], "N32": [3.15, 10.77, 2.95], "N33": [9.67, 10.37, 6.89], "N39": [8.67, 10.13, 2.48], "N43": [9.58, 1.41, 3.83], "O50": [7.83, 10.97, 4.8], "Si71": [0.37, 0.03, 6.37], "Si95": [1.6, 11.14, 0.9], "Si98": [6.93, 8.56, 9.41], "Si106": [7.52, 9.81, 3.73], "Sb110": [7.57, 10.08, 6.56]}}]}